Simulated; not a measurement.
{"formula": "MgCo3(P2O7)2", "space_group": "P2_1/c", "property": "band gap", "method": {"name": "HSE06, without phonons or spin–orbit coupling", "program": "dft", "known_error": "In our tests on 44 magnetic insulators of 3d metals, HSE06 missed the measured gap, mostly an edge of absorption, by 0.7 eV on average, and was usually too wide."}, "notes": ["Excitations within a partly filled d shell can absorb light far below this gap.", "Coordinates of k are in the reciprocal axes of the conventional cell.", "The remaining notes are on the crystal's structure and ground state.", "r²SCAN+U can choose the wrong magnetic order, or give one to a crystal that really has none."], "structure": {"cell": {"a": 7.238, "b": 7.359, "c": 9.612, "beta": 113.19}, "sites": [["Mg", "2a", 0, 0, 0], ["Co", "2b", 0.5, 0, 0], ["Co", "4e", 0.3163, 0.1302, 0.4771], ["P", "4e", 0.0833, 0.0934, 0.6981], ["P", "4e", 0.3632, 0.7005, 0.1854], ["O", "4e", 0.122, 0.2413, 0.6033], ["O", "4e", 0.1317, 0.5528, 0.8308], ["O", "4e", 0.1589, 0.5957, 0.1565], ["O", "4e", 0.2063, 0.12, 0.8701], ["O", "4e", 0.3, 0.6204, 0.6012], ["O", "4e", 0.4706, 0.7103, 0.3572], ["O", "4e", 0.4753, 0.5819, 0.1154]], "relaxed_in": "r²SCAN+U (U = 2.3 eV on Co)", "starting_structure": "a calculated one from the Materials Project"}, "values": {"band_gap_eV": 4.36, "gap_type": "direct", "valence_top_at": "zone-boundary point k = (0.5, 0.5, −0.5)", "conduction_bottom_at": "zone-boundary point k = (0.5, 0.5, −0.5)", "least_direct_gap_eV": 4.36, "sizes_of_the_largest_moments_within_atomic_spheres_μB": {"Co": 2.63}}, "ground_state": {"method": "r²SCAN+U", "program": "dft", "energy_above_hull_meV_per_atom": 46, "band_gap_eV": 3.22, "magnetic_order": "antiferromagnetic"}, "notes_on_the_results": {"notes": ["The conduction bands are as low at the zone-boundary point k = (0.5, 0.5, 0), to within 0.01 eV."]}, "run_times": {"this_property": ["HSE06 single point with band energies (44 atoms, 18 k-points, bands at 7 k-points, spin-polarised): 2.0 min on 32 vCPUs (AMD EPYC)."]}}